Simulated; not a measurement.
{"formula": "TbNi4Au", "space_group": "F-43m", "property": "Bader charges", "method": {"name": "r²SCAN, with Bader's analysis of the density", "program": "our DFT code", "known_error": "In our tests on ten compounds of lanthanides with 4f in the core, our DFT code's charge on the lanthanide was 0.03 to 0.08 e higher than VASP's, and no other element's differed by more."}, "notes": ["A Bader charge is not an oxidation state: in a salt it's usually smaller, and in an alloy it also counts how the atoms share the space.", "Our own script averages the atoms' charges, and gives any maximum of the density on a bond between two like atoms of a non-metal or metalloid to those atoms.", "Electrons between the atoms, as in an electride, count as an atom's unless the density has a maximum there.", "The values leave out spin–orbit coupling.", "The remaining notes are on the crystal's structure and ground state.", "Tb is calculated as trivalent, with its 4f electrons held in the core, so their moment and levels are left out. Its PAW file is pslibrary's, regenerated with an added f projector that was set by agreement with VASP.", "The ground state's values with spin–orbit coupling are our DFT code's without it, plus the changes that VASP finds in r²SCAN, since our DFT code can't add it with our PAW files that hold 4f electrons in the core."], "caution": "The crystal's structure or ground state is in some doubt; see the notes after the results.", "values": {"mean_charges_e": {"Tb": 1.56, "Ni": -0.22, "Au": -0.69}, "mean_basin_volumes_Å3": {"Tb": 14.2, "Ni": 12.3, "Au": 19.7}}, "structure": {"cell": {"a": 6.924}, "sites": [["Tb", "4a", 0, 0, 0], ["Ni", "16e", 0.6241, 0.6241, 0.6241], ["Au", "4c", 0.25, 0.25, 0.25]], "relaxed_in": "r²SCAN", "starting_structure": "a calculated one from the Materials Project"}, "ground_state": {"method": "r²SCAN", "program": "our DFT code", "energy_above_hull_meV_per_atom": 27, "magnetic_order_without_4f_moments": "ferromagnetic"}, "notes_on_the_results": {"notes": ["The remaining notes are on the crystal's structure and ground state.", "Learned potentials relaxed some other structures of this formula and put them higher, and DFT didn't calculate them, so one may still be lower.", "DFT often gives a metal weak moments, outside its 4f shells, that the real one lacks, so this one's may not be real."]}, "run_times": {"this_property": ["Our DFT code, r²SCAN single point with Bader charges (6 atoms, 10×10×10 k-mesh, spin-polarised): 41 s on 4 vCPUs (AMD EPYC)."]}}